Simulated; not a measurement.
{"formula": "GaAlAs2", "space_group": "P-4m2", "property": "a dopant's or impurity's charge states, levels and formation energy", "of": {"defect": "Ir on Al's site"}, "series": ["Guests on Al's site in GaAlAs2 (P-4m2)", "Ir on Al's site in different crystals"], "results": {"r²SCAN": {"method": {"name": "r²SCAN supercell at one k-point, searched from several starting structures in PBEsol, corrected for its size, and set against HSE06's band edges, with the energies of the states that are stable or nearly so from a larger supercell of 96 atoms at four k-points", "program": "VASP 6.6.1 for the supercells and the alignment of the band edges, and our DFT code for the host's permittivities, gap in HSE06 and competing phases, with our own scripts for the search, the relaxations and the size correction", "known_error": "As it's run here, against 33 measured levels of 4d and 5d metals on a site (21 in Si or Ge), this method was 0.18 eV off on average, or 14% of the gap (35% at worst), and mostly too high, where guessing mid-gap is 26% off. Any that it didn't find in the gap (5) count as at its edge. That passed our mark. The tests of the method as it's run here weren't blind: the calculation, and our rules for which values count, were refined after results on those cases had been seen, though nothing was fitted to them. Formation energies were checked only for 8 interstitial 3d metals in Si, and were 0.43 eV (16%) from measured ones on average, and mostly too low.", "formation_energies": "They are VASP's, all raised by 0.04 eV, which is our DFT code's difference from it on single points at a charge of 0, each with its own elements. That is because VASP's PAW files here are lighter."}, "values": {"host_band_gap_in_HSE06_eV": 1.85, "stable_charges": [2, 1, 0, -1, -2], "transition_levels": [{"charges": "+2/+1", "above_valence_band_eV": 0.34, "below_conduction_band_eV": 1.5}, {"charges": "+1/0", "above_valence_band_eV": 0.77, "below_conduction_band_eV": 1.08}, {"charges": "0/-1", "above_valence_band_eV": 1.04, "below_conduction_band_eV": 0.81}, {"charges": "-1/-2", "above_valence_band_eV": 1.84, "below_conduction_band_eV": 0.0}], "formation_energy_with_fermi_level_at_valence_band_top_eV": {"+2": 1.95, "+1": 2.3, "0": 3.07, "-1": 4.11, "-2": 5.95, "-3": 8.39}, "formation_energy_with_fermi_level_in_mid_gap_eV": 3.07, "growth_for_these_energies": {"favours_the_defect": "most", "chemical_potentials_from_elements_at_0_K_eV": {"Ir": -1.11, "Al": -0.96}, "in_equilibrium_with": ["solid IrAs₃ from the Materials Project", "solid AlAs from the Materials Project", "solid IrAl from the Materials Project"]}, "unpaired_electrons": {"+2": 0, "+1": 1, "0": null, "-1": null, "-2": 2}, "capture_of_a_carrier": {"check_of_the_relaxation_energy": {"method": "r²SCAN in VASP, on its own structures, corrected for each cell's size", "in_the_first_supercell_at_one_k_point_eV": 0.21, "in_96_atoms_with_four_k_points_eV": 0.21}, "charge_before": 1, "captures": "electron", "zero_phonon_line_eV": 1.08, "relaxation_energy_eV": 0.21, "mean_phonon_energy_meV": 22, "huang_rhys_factor": 9.8, "classical_barrier_to_nonradiative_capture_eV": 0.89, "emission_peak_if_radiative_eV": 0.87, "emission_width_at_300_K_eV": 0.25}}, "bader_charges": {"method": "Bader's partition of r²SCAN's density in our DFT code, on VASP's structures and spins, in units of e. They are usually much smaller than formal charges.", "by_the_cell's_charge": {"+2": {"guest": -0.21, "atom_that_it_replaces": 2.11, "nearest_neighbours": [{"element": "As", "count": 4, "mean_charge": -0.67, "in_the_perfect_crystal": -1.45}]}, "+1": {"guest": -0.22, "atom_that_it_replaces": 2.11, "nearest_neighbours": [{"element": "As", "count": 4, "mean_charge": -0.75, "in_the_perfect_crystal": -1.45}]}, "0": {"guest": -0.26, "atom_that_it_replaces": 2.11, "nearest_neighbours": [{"element": "As", "count": 4, "mean_charge": -0.8, "in_the_perfect_crystal": -1.45}]}, "−1": {"guest": -0.25, "atom_that_it_replaces": 2.11, "nearest_neighbours": [{"element": "As", "count": 4, "mean_charge": -0.9, "in_the_perfect_crystal": -1.45}]}, "−2": {"guest": -0.38, "atom_that_it_replaces": 2.11, "nearest_neighbours": [{"element": "As", "count": 4, "mean_charge": -0.93, "in_the_perfect_crystal": -1.45}]}}}, "second_code": {"method": "Our DFT code repeated the stable states in r²SCAN as single points on VASP's structures and spins, with its own PAW files and its own energies of the elements. It then searched each for a lower electronic state, with the spin free and the atoms held. The structures, the band edges, any change in a larger supercell and any hydrogen-like estimate are taken from the first calculation, so those aren't checked.", "levels_above_valence_band": {"(+2/+1)": {"VASP_eV": 0.34, "dft_eV": 0.35, "difference_as_percent_of_the_gap": 0.3}, "(+1/0)": {"VASP_eV": 0.77, "dft_eV": 0.78, "difference_as_percent_of_the_gap": 0.5}, "(0/−1)": {"VASP_eV": 1.04, "dft_eV": 1.03, "difference_as_percent_of_the_gap": -0.5}, "(−1/−2)": {"VASP_eV": 1.84, "dft_eV": 1.85, "difference_as_percent_of_the_gap": 0.4}}, "formation_energy_from_the_elements_in_mid_gap": {"VASP_eV": 2.88, "dft_eV": 2.92, "difference_as_percent": 1.3}, "search_by_charge": {"+2": "It found no state more than 0.05 eV lower.", "+1": "It found no state more than 0.05 eV lower.", "0": "It found no state more than 0.05 eV lower.", "−1": "It found no state more than 0.05 eV lower.", "−2": "It found no state more than 0.05 eV lower."}}, "g0w0": {"method": "Our DFT code ran G₀W₀ from r²SCAN, without spin–orbit coupling, on the host's own cell, with a k-mesh of 4×4×3, and on the defect's closed shells, with the supercell's 48 sites and one k-point. A closed shell's quasiparticle gives the level with the atoms held, and our own code corrects that for the cell's size, taking its charge as a point. VASP's energy of the relaxation that follows is added where an electron leaves, and subtracted where one arrives. A level that takes several electrons at once is the mean of its steps. These levels weren't converged in the cell's size or checked against measurements, and a d or f level can depend strongly on the functional from which G₀W₀ starts.", "host's_gap_eV": 2.04, "levels": {"(+2/+1)": {"r²SCAN's_level_as_percent_of_HSE06's_gap": 19, "G₀W₀'s_level_above_its_valence_band_eV": 0.38, "as_percent_of_its_gap": 19, "steps": [{"from_charge": 2, "to_charge": 1, "G₀W₀'s_level_with_the_atoms_held_eV": 0.48, "r²SCAN's_relaxation_energy_eV": 0.17, "change_in_a_larger_supercell_eV": 0.07}]}, "(+1/0)": {"r²SCAN's_level_as_percent_of_HSE06's_gap": 42, "doubt": "Our DFT code warned of this quasiparticle, or it mixes several of r²SCAN's orbitals.", "G₀W₀'s_level_above_its_valence_band_eV": 0.84, "as_percent_of_its_gap": 41, "steps": [{"from_charge": 0, "to_charge": 1, "G₀W₀'s_level_with_the_atoms_held_eV": 0.6, "r²SCAN's_relaxation_energy_eV": 0.23, "change_in_a_larger_supercell_eV": 0.01}]}}}}, "HSE06": {"method": {"name": "HSE06 supercell at one k-point, with the atoms relaxed from where r²SCAN left them after a search in PBEsol, and corrected for its size, with r²SCAN's changes of energy in a larger supercell of 96 atoms at four k-points", "program": "Our DFT code, after the semilocal runs in VASP 6.6.1, with our own scripts for the search, the relaxations and the size correction", "known_error": "As it's run here, against 33 measured levels of 4d and 5d metals on a site (21 in Si or Ge), this method was 0.12 eV off on average, or 10% of the gap (32% at worst), and mostly too high, where guessing mid-gap is 26% off. Any that it didn't find in the gap (6) count as at its edge. That passed our mark. The tests of the method as it's run here weren't blind: the calculation, and our rules for which values count, were refined after results on those cases had been seen, though nothing was fitted to them."}, "values": {"host_band_gap_eV": 1.85, "stable_charges": [2, 1, 0, -1], "transition_levels": [{"charges": "+2/+1", "above_valence_band_eV": 0.26, "below_conduction_band_eV": 1.59}, {"charges": "+1/0", "above_valence_band_eV": 0.66, "below_conduction_band_eV": 1.19}, {"charges": "0/-1", "above_valence_band_eV": 1.01, "below_conduction_band_eV": 0.84}], "capture_of_a_carrier": {"check_of_the_relaxation_energy": {"method": "r²SCAN in VASP, on its own structures, corrected for each cell's size", "in_the_first_supercell_at_one_k_point_eV": 0.21, "in_96_atoms_with_four_k_points_eV": 0.21}, "charge_before": 1, "captures": "electron", "zero_phonon_line_eV": 1.19, "relaxation_energy_eV": 0.24, "mean_phonon_energy_meV": 21, "huang_rhys_factor": 11.2, "classical_barrier_to_nonradiative_capture_eV": 0.95, "emission_peak_if_radiative_eV": 0.95, "emission_width_at_300_K_eV": 0.27}}}, "DD-RSH-CAM": {"method": {"name": "DD-RSH-CAM supercell at one k-point, with the atoms relaxed from where r²SCAN left them after a search in PBEsol, and corrected for its size, with r²SCAN's changes of energy in a larger supercell of 96 atoms at four k-points", "program": "Our DFT code, after the semilocal runs in VASP 6.6.1, with our own scripts for the search, the relaxations and the size correction", "known_error": "As it's run here, against 31 measured levels of 4d and 5d metals on a site (21 in Si or Ge), this method was 0.17 eV off on average, or 13% of the gap (32% at worst), and mostly too high, where guessing mid-gap is 25% off. Any that it didn't find in the gap (6) count as at its edge. That passed our mark. It gave no value for 2 more. The tests of the method as it's run here weren't blind: the calculation, and our rules for which values count, were refined after results on those cases had been seen, though nothing was fitted to them."}, "values": {"host_band_gap_eV": 2.01, "stable_charges": [2, 1, 0, -1, -2], "transition_levels": [{"charges": "+2/+1", "above_valence_band_eV": 0.3, "below_conduction_band_eV": 1.71}, {"charges": "+1/0", "above_valence_band_eV": 0.69, "below_conduction_band_eV": 1.33}, {"charges": "0/-1", "above_valence_band_eV": 1.02, "below_conduction_band_eV": 0.99}, {"charges": "-1/-2", "above_valence_band_eV": 1.92, "below_conduction_band_eV": 0.09}], "capture_of_a_carrier": {"check_of_the_relaxation_energy": {"method": "r²SCAN in VASP, on its own structures, corrected for each cell's size", "in_the_first_supercell_at_one_k_point_eV": 0.21, "in_96_atoms_with_four_k_points_eV": 0.21}, "charge_before": 1, "captures": "electron", "zero_phonon_line_eV": 1.33, "relaxation_energy_eV": 0.26, "mean_phonon_energy_meV": 21, "huang_rhys_factor": 12.5, "classical_barrier_to_nonradiative_capture_eV": 1.12, "emission_peak_if_radiative_eV": 1.07, "emission_width_at_300_K_eV": 0.28}}}}, "agreement": "The functionals r²SCAN, HSE06 and DD-RSH-CAM agree that this defect can turn positive (a donor level) or negative (an acceptor level), but not on its charges: in r²SCAN and DD-RSH-CAM it is stable at a charge of +2, +1, 0, −1 and −2; in HSE06 at +2, +1, 0 and −1. A level counts here however deep it is, and needn't dope the crystal. Of the levels that can be compared, (+1/0) differs most: r²SCAN, HSE06 and DD-RSH-CAM put it 42%, 36% and 34% of the way up their gaps, and differ by 8% of the gap. These results aren't independent: the hybrids start from r²SCAN's structures and spins, or from each other's, and try no other charge, and r²SCAN takes HSE06's band edges.", "formation_energy_from_the_elements_in_mid_gap": {"about": "The guest comes from its element at 0 K, and any atom that it replaces returns to its own, so no compound limits their chemical potentials. The Fermi level is in the middle of HSE06's gap, and each method has its own lowest charge there. The elements have r²SCAN's structures and magnetic orders in each method, but for weak moments and moves worth under 0.05 eV, and any change that r²SCAN found in a larger supercell is added in each. Unless it's noted otherwise, the r²SCAN and rev-vdW-DF2 values are VASP's, shifted by our DFT code's difference from it on single points in r²SCAN. The HSE06 value comes from the same code and supercells as its levels, with no dispersion forces. The rev-vdW-DF2 value comes from single points in VASP on r²SCAN's structures and spins, at each charge within 0.5 eV of the lowest in r²SCAN. HSE06's and rev-vdW-DF2's formation energies haven't been checked against measurements. HSE06's value rests on elemental Ir, and a hybrid is poorly suited to a metal with partly filled d bands.", "r²SCAN": {"program": "VASP, shifted towards our DFT code", "charge": 0, "energy_eV": 2.92}, "HSE06": {"program": "our DFT code", "charge": 0, "energy_eV": 2.79, "by_charge_with_fermi_level_at_valence_band_top_eV": {"+2": 1.87, "+1": 2.13, "0": 2.79, "−1": 3.8}}, "rev-vdW-DF2": {"program": "VASP, shifted towards our DFT code", "charge": 0, "energy_eV": 2.78}, "agreement": {"on_the_sign": "they agree", "spread_eV": 0.14, "spread_as_percent_of_the_mean_size": 5}}, "explaining_quantities": {"about": "These are for the first supercell, and the charges that came out stable, except those whose energy is only an estimate. Each functional relaxes from the last one's structure, and stops once it's predicted to gain under 8 meV more (16 in r²SCAN, after its first step), so distances may be a few hundredths of an Å off its own minimum, or still the last one's. One k-point can split bonds that should be equal, by as much as 6% for a soft centre in a narrow gap, and so a splitting of that size doesn't show a real distortion. A guest's move off its site may be false too. Orbitals are Kohn–Sham ones at the supercell's one k-point, which misses the band edges, and count from that functional's own valence-band top with no correction for the cell's charge, so they aren't transition levels. The nearest atoms needn't all be bonded.", "host_band_edges_on_r²SCAN's_structure_with_the_mean_potentials_aligned": {"r²SCAN": {"valence_band_top_eV": 0.0, "conduction_band_bottom_eV": 1.45}, "HSE06": {"valence_band_top_eV": -0.2, "conduction_band_bottom_eV": 1.65}}, "host_static_permittivity_in_r²SCAN_principal_values": [11.8, 11.8, 11.8], "r²SCAN": {"moments_and_shares": "within VASP's atomic spheres", "nearest_atoms_of_the_replaced_atom_Å": {"As": [2.45, 2.45, 2.46, 2.45]}, "by_charge": {"+2": {"nearest_atoms_Å": {"As": [2.38, 2.38, 2.39, 2.4]}, "guest_off_its_site_Å": 0.05, "largest_move_of_a_host_atom_Å": 0.11, "the_cell's_moment_μB": 0, "highest_filled_orbital": {"eV": -0.4, "percent_on_the_guest": 8}, "lowest_empty_orbital": {"eV": 0.58, "percent_on_the_guest": 46}}, "+1": {"nearest_atoms_Å": {"As": [2.39, 2.4, 2.4, 2.4]}, "guest_off_its_site_Å": 0.05, "largest_move_of_a_host_atom_Å": 0.1, "the_cell's_moment_μB": 1, "moment_on_the_guest_μB": 0.4, "highest_filled_orbital": {"eV": 0.28, "percent_on_the_guest": 43}, "lowest_empty_orbital": {"eV": 0.81, "percent_on_the_guest": 44}}, "0": {"is_settled": false, "nearest_atoms_Å": {"As": [2.39, 2.39, 2.4, 2.4]}, "guest_off_its_site_Å": 0.21, "largest_move_of_a_host_atom_Å": 0.2, "the_cell's_moment_μB": 0, "highest_filled_orbital": {"eV": 0.53, "percent_on_the_guest": 49}, "lowest_empty_orbital": {"eV": 1.13, "percent_on_the_guest": 48}}, "-1": {"is_settled": false, "nearest_atoms_Å": {"As": [2.42, 2.42, 2.43, 2.43]}, "guest_off_its_site_Å": 0.01, "largest_move_of_a_host_atom_Å": 0.04, "the_cell's_moment_μB": 3, "moment_on_the_guest_μB": 1.27, "highest_filled_orbital": {"eV": 0.83, "percent_on_the_guest": 40}, "lowest_empty_orbital": {"eV": 1.42, "percent_on_the_guest": 55}}, "-2": {"nearest_atoms_Å": {"As": [2.4, 2.41, 2.41, 2.42]}, "guest_off_its_site_Å": 0.16, "largest_move_of_a_host_atom_Å": 0.14, "the_cell's_moment_μB": 2, "moment_on_the_guest_μB": 0.88, "highest_filled_orbital": {"eV": 1.11, "percent_on_the_guest": 55}, "lowest_empty_orbital": {"eV": 1.75, "percent_on_the_guest": 53}}}}, "HSE06": {"moments_and_shares": "Hirshfeld's and Voronoi's, in our DFT code", "nearest_atoms_of_the_replaced_atom_Å": {"As": [2.45, 2.45, 2.46, 2.45]}, "by_charge": {"+2": {"nearest_atoms_Å": {"As": [2.36, 2.36, 2.38, 2.38]}, "guest_off_its_site_Å": 0.05, "largest_move_of_a_host_atom_Å": 0.13, "the_cell's_moment_μB": 0, "highest_filled_orbital": {"eV": -0.44, "percent_on_the_guest": 4}, "lowest_empty_orbital": {"eV": 0.95, "percent_on_the_guest": 31}}, "+1": {"nearest_atoms_Å": {"As": [2.38, 2.38, 2.38, 2.38]}, "guest_off_its_site_Å": 0.06, "largest_move_of_a_host_atom_Å": 0.11, "the_cell's_moment_μB": 1, "moment_on_the_guest_μB": 0.44, "highest_filled_orbital": {"eV": 0.18, "percent_on_the_guest": 26}, "lowest_empty_orbital": {"eV": 1.18, "percent_on_the_guest": 30}}, "0": {"nearest_atoms_Å": {"As": [2.38, 2.38, 2.38, 2.38]}, "guest_off_its_site_Å": 0.23, "largest_move_of_a_host_atom_Å": 0.22, "the_cell's_moment_μB": 0, "highest_filled_orbital": {"eV": 0.32, "percent_on_the_guest": 29}, "lowest_empty_orbital": {"eV": 1.52, "percent_on_the_guest": 33}}, "-1": {"nearest_atoms_Å": {"As": [2.41, 2.42, 2.42, 2.42]}, "guest_off_its_site_Å": 0.01, "largest_move_of_a_host_atom_Å": 0.05, "the_cell's_moment_μB": 3, "moment_on_the_guest_μB": 1.45, "highest_filled_orbital": {"eV": 0.74, "percent_on_the_guest": 25}, "lowest_empty_orbital": {"eV": 1.86, "percent_on_the_guest": 36}}}}, "DD-RSH-CAM": {"moments_and_shares": "Hirshfeld's and Voronoi's, in our DFT code", "nearest_atoms_of_the_replaced_atom_Å": {"As": [2.45, 2.45, 2.45, 2.45]}, "by_charge": {"+2": {"nearest_atoms_Å": {"As": [2.35, 2.35, 2.37, 2.37]}, "guest_off_its_site_Å": 0.06, "largest_move_of_a_host_atom_Å": 0.15, "the_cell's_moment_μB": 0, "highest_filled_orbital": {"eV": -0.44, "percent_on_the_guest": 4}, "lowest_empty_orbital": {"eV": 1.08, "percent_on_the_guest": 30}}, "+1": {"nearest_atoms_Å": {"As": [2.37, 2.38, 2.38, 2.38]}, "guest_off_its_site_Å": 0.05, "largest_move_of_a_host_atom_Å": 0.11, "the_cell's_moment_μB": 1, "moment_on_the_guest_μB": 0.46, "highest_filled_orbital": {"eV": 0.15, "percent_on_the_guest": 24}, "lowest_empty_orbital": {"eV": 1.3, "percent_on_the_guest": 29}}, "0": {"nearest_atoms_Å": {"As": [2.37, 2.37, 2.37, 2.38]}, "guest_off_its_site_Å": 0.25, "largest_move_of_a_host_atom_Å": 0.23, "the_cell's_moment_μB": 0, "highest_filled_orbital": {"eV": 0.25, "percent_on_the_guest": 26}, "lowest_empty_orbital": {"eV": 1.65, "percent_on_the_guest": 32}}, "-1": {"nearest_atoms_Å": {"As": [2.42, 2.42, 2.42, 2.42]}, "guest_off_its_site_Å": 0.01, "largest_move_of_a_host_atom_Å": 0.05, "the_cell's_moment_μB": 3, "moment_on_the_guest_μB": 1.53, "highest_filled_orbital": {"eV": 0.68, "percent_on_the_guest": 22}, "lowest_empty_orbital": {"eV": 2.03, "percent_on_the_guest": 35}}, "-2": {"nearest_atoms_Å": {"As": [2.4, 2.4, 2.41, 2.41]}, "guest_off_its_site_Å": 0.19, "largest_move_of_a_host_atom_Å": 0.16, "the_cell's_moment_μB": 2, "moment_on_the_guest_μB": 1.08, "highest_filled_orbital": {"eV": 0.98, "percent_on_the_guest": 27}, "lowest_empty_orbital": {"eV": 2.4, "percent_on_the_guest": 33}}}}}, "structure": {"host": {"relaxed_in": "r²SCAN", "relaxed_by": "our DFT code", "cell": {"a": 4.014, "c": 5.669}, "sites": [["Ga", "1a", 0, 0, 0], ["Al", "1c", 0.5, 0.5, 0.5], ["As", "2g", 0, 0.5, 0.2507]], "starting_structure": "an ordered model of a disordered alloy, made by putting other elements into a structure from the Materials Project or the Crystallography Open Database and relaxing it with the learned potential PET-OMat"}, "defect_in_r²SCAN": {"supercell_vectors_Å": [[-4.014, -8.028, -5.669], [4.014, -8.028, 5.669], [-8.028, 4.014, 5.669]], "the_16_nearest_atoms_from_the_guest_by_charge_Å": {"+2": [["As", -1.91, 0.0, -1.41], ["As", 1.91, 0.0, -1.42], ["As", -0.03, 1.98, 1.34], ["As", -0.02, -2.0, 1.33], ["Ga", 2.03, 1.97, 2.78], ["Ga", 2.03, -1.99, 2.78], ["Al", 4.0, -0.02, 0.0], ["Ga", -2.06, -1.99, 2.8], ["Ga", -2.06, 1.99, 2.81], ["Al", -4.02, 0.01, 0.01], ["Ga", 1.95, -2.05, -2.89], ["Al", 0.01, 4.05, -0.1], ["Ga", -1.97, 2.06, -2.9], ["Ga", 1.98, 2.05, -2.9], ["Al", -0.01, -4.06, -0.11], ["Ga", -1.98, -2.05, -2.9]], "+1": [["As", -0.01, 1.94, 1.41], ["As", 2.03, -0.01, -1.27], ["As", -2.02, 0.01, -1.28], ["As", 0.02, -1.95, 1.4], ["Ga", 1.98, -2.02, -2.76], ["Ga", 2.0, 2.02, -2.75], ["Ga", -1.99, -2.01, -2.78], ["Ga", -1.99, 2.03, -2.78], ["Ga", 2.03, 1.97, 2.85], ["Ga", -2.02, -1.99, 2.85], ["Al", 0.01, -4.03, -0.01], ["Al", 0.0, 4.03, 0.01], ["Ga", -2.03, 1.98, 2.87], ["Ga", 2.03, -1.99, 2.86], ["Al", -4.08, 0.01, 0.08], ["Al", 4.09, -0.02, 0.07]], "0, not settled": [["As", 0.0, 1.86, 1.5], ["As", 2.15, -0.01, -1.05], ["As", -2.13, 0.0, -1.09], ["As", 0.03, -1.88, 1.49], ["Ga", 2.03, -1.99, -2.56], ["Ga", 2.04, 1.98, -2.55], ["Ga", -2.0, -1.99, -2.6], ["Ga", -2.0, 2.0, -2.6], ["Al", -0.02, 4.0, 0.17], ["Al", 0.04, -4.01, 0.16], ["Ga", -1.97, -1.98, 2.98], ["Ga", -1.98, 1.96, 2.98], ["Ga", 2.01, 1.96, 2.96], ["Ga", 2.01, -1.98, 2.97], ["Al", -4.15, 0.01, 0.23], ["Al", 4.2, -0.02, 0.22]], "-1, not settled": [["As", -1.97, -0.01, -1.41], ["As", 1.98, 0.0, -1.4], ["As", 0.0, 1.98, 1.39], ["As", 0.0, -1.99, 1.39], ["Al", -3.99, 0.0, -0.02], ["Al", 0.0, 3.99, 0.0], ["Ga", -1.98, 2.01, 2.82], ["Ga", 1.98, -2.02, 2.82], ["Al", 4.0, 0.0, -0.01], ["Ga", 1.98, 2.02, 2.82], ["Al", -0.01, -4.0, 0.0], ["Ga", -1.99, -2.02, 2.83], ["Ga", -2.01, 1.98, -2.84], ["Ga", 2.02, 1.98, -2.84], ["Ga", 2.02, -1.99, -2.84], ["Ga", -2.01, -2.0, -2.84]], "-2": [["As", -2.06, -0.01, -1.24], ["As", 2.09, 0.0, -1.18], ["As", 0.04, 1.9, 1.49], ["As", 0.05, -1.9, 1.5], ["Ga", -2.01, -1.98, -2.66], ["Ga", -2.02, 1.96, -2.66], ["Ga", 2.06, 1.96, -2.64], ["Ga", 2.07, -1.96, -2.63], ["Al", 0.03, -3.96, 0.18], ["Al", 0.0, 3.96, 0.18], ["Al", -4.03, 0.0, 0.14], ["Ga", -1.91, 2.01, 2.95], ["Ga", -1.91, -2.01, 2.97], ["Ga", 1.99, -2.02, 2.97], ["Ga", 1.99, 2.03, 2.96], ["Al", 4.11, 0.01, 0.15]]}}}, "notes": {"on all the methods": ["Charges from +2 to −4 were calculated, in a supercell of 48 atoms whose images lie 10.6 Å apart. There, at one mean-value k-point, away from Γ, VASP relaxed 48 defect structures with PBEsol, and then, with r²SCAN, the best at each charge that the defect held. A relaxation stops, often at its first step in the second functional, once it is predicted to gain under 4 meV more in the first or 8 meV in the second (16 after its first step), and that gain is counted. One that runs out of steps may have up to 50 meV left. The size correction (after Kumagai and Oba) uses a static permittivity of 11.8. Of the structures in PBEsol, 20 began from random distortions, at charges of +2, +1, 0, −1 and −2. Where PBEsol left other forms near the best there, the lowest few were relaxed in r²SCAN too. That stage found no clearly lower state that is counted.", "An electron that might trap itself beside it wasn't sought.", "Only the nearest neighbours are listed, so longer bonds may be left out.", "Every value leaves out spin–orbit coupling, which in r²SCAN narrows the host's gap by 0.10 eV (7%). It is strong in the 5d shell of Ir, so any level or spin that involves that shell is less sure.", "The host was relaxed with its symmetry kept. On a coarser k-mesh that both codes took, VASP's gap with the supercell's PAW files differs from our DFT code's in HSE06 by −0.003 eV (−0.2%), and in DD-RSH-CAM by −0.003 eV (−0.2%).", "DD-RSH-CAM's share of exact exchange comes from the electronic permittivity in r²SCAN, and wasn't made self-consistent. Fitted to the screening in the random-phase approximation on r²SCAN's bands, its inverse range is 1.20 Å⁻¹.", "The search can still miss a lower structure. In 91 settled defects of a random sample, twelve further random starting structures at each charge that they held lowered the least energy at some Fermi level by over 0.1 eV in 11, in r²SCAN's first supercell. The median of those falls was 0.4 eV (17% of the gap), and the largest 1.9 eV. Counting unstable charges too, 27 of 424 states fell by over 0.1 eV. This record's values include no such further random structures.", "To scale any error here, 0.1 eV is 5.4% of this crystal's gap in HSE06. The tests and other runs of ours that the methods' notes cite mostly used earlier builds of the programs."], "on r²SCAN": ["Aligned by the mean electrostatic potential, HSE06's valence-band top lies 0.20 eV below r²SCAN's, and its conduction-band bottom 0.19 eV above r²SCAN's, whose gap is 1.45 eV with the supercell's settings. Unless it is said below, a deep level stays put while those edges move, so its depth changes by that edge's shift.", "With r²SCAN, VASP also relaxed the states that are stable or nearly so in a larger supercell, of 96 atoms whose images lie 13.9 Å apart, and corrected them likewise. That changed their energies by +0.13 eV at +2, +0.20 eV at +1, +0.21 eV at 0, +0.01 eV at −1 and +0.02 eV at −2. In that cell they and the perfect crystal were last relaxed with four k-points in place of one, which by itself changed their energies by up to 0.15 eV. The results include those changes, while the structures and the relaxation that follows a capture are the first cell's. Any other charge takes the change of the nearest one that was repeated. Counting from the valence-band top, the first cell alone gave (+2/+1) at 0.28 eV; (+1/0) at 0.76 eV; (0/−1) at 1.24 eV; (−1/−2) at 1.84 eV. A still larger cell might move (0/−1) and the formation energy by up to as much again, either way.", "At a charge of 0, it has 4 As at 2.39 Å, where Al had 4 As at 2.45 Å. At a charge of −1, with three unpaired electrons and 64% of the atoms' spin on one Ir, it has 4 As at 2.43 Å, where Al had 4 As at 2.45 Å. At a charge of +1, with one unpaired electron and 60% of the atoms' spin on one Ir, it has 4 As at 2.40 Å, where Al had 4 As at 2.45 Å. At a charge of +2, it has 4 As at 2.39 Å, where Al had 4 As at 2.45 Å. At a charge of −2, with two unpaired electrons and 66% of the atoms' spin on one Ir, it has 4 As at 2.41 Å, where Al had 4 As at 2.45 Å.", "These energies put the crystal 4 meV per atom above its competing phases of other formulas, which is within the functional's error, so it is taken as level with them, which narrows the chemical potentials' range or fixes them.", "At a charge of +1 the defect can capture an electron from the conduction-band bottom, which frees 1.08 eV. The atoms then move, by 3.5 amu^½ Å in mass-weighted distance, and give 0.21 eV to phonons, so the emission peaks at 0.87 eV. Of that relaxation, 0.03 eV is the correction for the cell's size, mostly for the ions' polarisation beyond it. The motion and its forces are only those within the cell. By the forces that set off that motion, the phonons' mean energy is 22 meV, and so the Huang–Rhys factor is 9.8. That makes the band 0.16 eV wide at half its height in the cold, and 0.25 eV at 300 K. The two states' parabolas cross 0.89 eV up, which is the classical barrier to capture without light. Any error in HSE06's gap passes into these energies. Stiff modes rule the phonons' mean energy, so the Huang–Rhys factor is a lower bound. This isn't the light of a transition within Ir's own d or f shells, which wasn't calculated. In our tests of an earlier version of this method in GaN, emission peaks were 0.15 to 0.9 eV too low, or 4 to 26% of its gap.", "Where Ir has a partly filled d or f shell, its levels are less sure, since r²SCAN misplaces such a shell. The spin isn't settled, since in the first supercell, with two unpaired electrons the charge of 0 lies only about 0.01 eV higher than with none; and with one unpaired electron the charge of −1 lies only about 0.11 eV higher than with three. That near the conduction-band bottom, and at so high a charge, (−1/−2) may not lie in the gap at all, given the error of the correction for the cell's size. No sure result came of the search for a distortion that traps a hole at a charge of 0, so a lower state at a charge of +1 may have been missed.", "With the Fermi level at the valence-band top, the formation energy is 11.23 eV at a charge of −4. By these runs that charge is never stable, and in a larger cell the defect may not keep it.", "At a charge of −3, where it isn't stable, the last carriers may be the band's own, which only so small a cell holds near the defect. The level (−1/−2) lies inside r²SCAN's own conduction band, and would leave the gap if it moved with that edge to HSE06's.", "The chemical potentials rest on energies at 0 K in r²SCAN, by our DFT code, of the elements, the host and any competing phases, each relaxed within its symmetry and searched for lower magnetic states in small cells. Those phases were picked from lists of known and predicted crystals by earlier calculations and learned potentials' estimates, so one may have been missed. Unmeasured cells that seem to be only the host with a little of the guest weren't counted."], "on HSE06": ["Our DFT code then relaxed the perfect cell and nine of the defect's structures in HSE06, on the same lattice. The perfect cell's atoms hardly moved. The valence-band top and the gap of 1.85 eV are HSE06's by our DFT code for the crystal's own cell, whose atoms were relaxed likewise, but on a k-mesh and with its symmetry kept. That hardly changed the gap.", "At each structure's end our DFT code searched for a lower electronic state, with the net spin free. The atoms were held in that search, so it can miss a state that is lower only once they have moved. For the states that count it found none more than 0.03 eV lower.", "With r²SCAN, VASP also relaxed the states that are stable or nearly so in a larger supercell, of 96 atoms whose images lie 13.9 Å apart, and corrected them likewise. That changed their energies by +0.13 eV at +2, +0.20 eV at +1, +0.21 eV at 0, +0.01 eV at −1 and +0.02 eV at −2. In that cell they and the perfect crystal were last relaxed with four k-points in place of one, which by itself changed their energies by up to 0.15 eV. HSE06 wasn't run in that cell, and its energies at those charges are given the same changes. A still larger cell might move a level by up to as much again, either way. Any other charge takes the change of the nearest one that was repeated.", "As the Fermi level rises through the gap, the defect's charge goes from +2 to +1, then 0, then −1. (+2/+1) lies 0.26 eV above the valence-band top and 1.59 eV below the conduction-band bottom. (+1/0) lies 0.66 eV above the valence-band top and 1.19 eV below the conduction-band bottom. (0/−1) lies 1.01 eV above the valence-band top and 0.84 eV below the conduction-band bottom.", "Counting from the valence-band top, the study from r²SCAN's energies, in the same gap, has (+2/+1) at 0.34 eV; (+1/0) at 0.77 eV; (0/−1) at 1.04 eV; (−1/−2) at 1.84 eV.", "At a charge of 0, it has 4 As at 2.38 Å, where Al had 4 As at 2.45 Å. At a charge of +1, with one unpaired electron and 44% of the atoms' spin on one Ir, it has 4 As at 2.38 Å, where Al had 4 As at 2.45 Å. At a charge of −1, with three unpaired electrons and 48% of the atoms' spin on one Ir, it has 4 As at 2.42 Å, where Al had 4 As at 2.45 Å. At a charge of +2, it has 4 As at 2.37 Å, where Al had 4 As at 2.45 Å.", "The defect's own relaxation in HSE06 gained 0.01 eV at +2, 0.00 eV at +1, 0.01 eV at 0, 0.00 eV at −1, 0.00 eV at −2, 0.01 eV at −3 and 0.01 eV at −4.", "At a charge of +1 the defect can capture an electron from the conduction-band bottom, which frees 1.19 eV. The atoms then move, by 3.9 amu^½ Å in mass-weighted distance, and give 0.24 eV to phonons, so the emission peaks at 0.95 eV. Of that relaxation, 0.03 eV is the correction for the cell's size, mostly for the ions' polarisation beyond it. The motion and its forces are only those within the cell. By the forces that set off that motion, the phonons' mean energy is 21 meV, and so the Huang–Rhys factor is 11. That makes the band 0.17 eV wide at half its height in the cold, and 0.27 eV at 300 K. The two states' parabolas cross 0.95 eV up, which is the classical barrier to capture without light. Any error in HSE06's gap passes into these energies. Stiff modes rule the phonons' mean energy, so the Huang–Rhys factor is a lower bound. This isn't the light of a transition within Ir's own d or f shells, which wasn't calculated. This hybrid's light, as it's calculated here, wasn't checked against measurement.", "Where Ir has a partly filled d or f shell, its levels are less sure, since its starting structures and spins come from semilocal functionals, and a hybrid too can misplace such a shell. That near the valence-band top, and at so high a charge, (+2/+1) may not lie in the gap at all, given the error of the correction for the cell's size. No sure result came of the search for a distortion that traps a hole at a charge of 0, so a lower state at a charge of +1 may have been missed."], "on DD-RSH-CAM": ["Our DFT code then relaxed the perfect cell and nine of the defect's structures in DD-RSH-CAM, on the same lattice. The perfect cell's atoms moved by up to 0.01 Å, which gained 0.01 eV, and the defect's structures were given the same moves beforehand. The valence-band top and the gap of 2.01 eV are DD-RSH-CAM's by our DFT code for the crystal's own cell, whose atoms were relaxed likewise, but on a k-mesh and with its symmetry kept. That narrowed the gap by 0.01 eV. DD-RSH-CAM's share of exact exchange falls from 100% at short range to 10% at long range, which is the inverse of the crystal's electronic permittivity, and is half way between at 0.4 Å.", "At each structure's end our DFT code searched for a lower electronic state, with the net spin free. The atoms were held in that search, so it can miss a state that is lower only once they have moved. For the states that count it found none more than 0.03 eV lower.", "With r²SCAN, VASP also relaxed the states that are stable or nearly so in a larger supercell, of 96 atoms whose images lie 13.9 Å apart, and corrected them likewise. That changed their energies by +0.13 eV at +2, +0.20 eV at +1, +0.21 eV at 0, +0.01 eV at −1 and +0.02 eV at −2. In that cell they and the perfect crystal were last relaxed with four k-points in place of one, which by itself changed their energies by up to 0.15 eV. DD-RSH-CAM wasn't run in that cell, and its energies at those charges are given the same changes. A still larger cell might move a level by up to as much again, either way. Any other charge takes the change of the nearest one that was repeated.", "As the Fermi level rises through the gap, the defect's charge goes from +2 to +1, then 0, then −1, then −2. (+2/+1) lies 0.30 eV above the valence-band top and 1.71 eV below the conduction-band bottom. (+1/0) lies 0.69 eV above the valence-band top and 1.33 eV below the conduction-band bottom. (0/−1) lies 1.02 eV above the valence-band top and 0.99 eV below the conduction-band bottom. (−1/−2) lies 1.92 eV above the valence-band top and 0.09 eV below the conduction-band bottom.", "Counting from the valence-band top, the study from r²SCAN's energies, in HSE06's gap of 1.8 eV, has (+2/+1) at 0.34 eV; (+1/0) at 0.77 eV; (0/−1) at 1.04 eV; (−1/−2) at 1.84 eV. That puts (+2/+1) 1.50 eV, (+1/0) 1.08 eV, (0/−1) 0.81 eV and (−1/−2) 0.00 eV below HSE06's conduction-band bottom.", "At a charge of 0, it has 4 As at 2.37 Å, where Al had 4 As at 2.45 Å. At a charge of +1, with one unpaired electron and 46% of the atoms' spin on one Ir, it has 4 As at 2.37 Å, where Al had 4 As at 2.45 Å. At a charge of −1, with three unpaired electrons and 51% of the atoms' spin on one Ir, it has 4 As at 2.42 Å, where Al had 4 As at 2.45 Å. At a charge of +2, it has 4 As at 2.36 Å, where Al had 4 As at 2.45 Å. At a charge of −2, with two unpaired electrons and 54% of the atoms' spin on one Ir, it has 4 As at 2.40 Å, where Al had 4 As at 2.45 Å.", "The defect's own relaxation in DD-RSH-CAM gained 0.01 eV at +2, 0.01 eV at +1, 0.02 eV at 0, 0.01 eV at −1, 0.01 eV at −2, 0.01 eV at −3 and 0.01 eV at −4.", "At a charge of +1 the defect can capture an electron from the conduction-band bottom, which frees 1.33 eV. The atoms then move, by 4.2 amu^½ Å in mass-weighted distance, and give 0.26 eV to phonons, so the emission peaks at 1.07 eV. Of that relaxation, 0.03 eV is the correction for the cell's size, mostly for the ions' polarisation beyond it. The motion and its forces are only those within the cell. By the forces that set off that motion, the phonons' mean energy is 21 meV, and so the Huang–Rhys factor is 12. That makes the band 0.17 eV wide at half its height in the cold, and 0.28 eV at 300 K. The two states' parabolas cross 1.1 eV up, which is the classical barrier to capture without light. Any error in DD-RSH-CAM's gap passes into these energies. Stiff modes rule the phonons' mean energy, so the Huang–Rhys factor is a lower bound. This isn't the light of a transition within Ir's own d or f shells, which wasn't calculated. This hybrid's light, as it's calculated here, wasn't checked against measurement.", "Where Ir has a partly filled d or f shell, its levels are less sure, since its starting structures and spins come from semilocal functionals, and a hybrid too can misplace such a shell. That near the conduction-band bottom, and at so high a charge, (−1/−2) may not lie in the gap at all, given the error of the correction for the cell's size. No sure result came of the search for a distortion that traps a hole at a charge of 0, so a lower state at a charge of +1 may have been missed."]}, "run_times": ["HSE06 single point, with a search for lower states, in our DFT code (48 atoms): 12 s on one H200.", "HSE06 relaxation, with a search for lower states, in our DFT code (48 atoms): 17 s on one H200.", "HSE06 band edges of the host in our DFT code, 2 runs (4 atoms): 5 to 9 s each on 16 vCPUs (AMD EPYC).", "HSE06 relaxation of the host's own cell in our DFT code (4 atoms): 9 s on 8 vCPUs (AMD EPYC).", "HSE06 relaxation, with a search for lower states, in our DFT code, 9 runs (48 atoms): 224 to 1,339 s each on 8 vCPUs (AMD EPYC, Intel Xeon).", "DD-RSH-CAM single point, with a search for lower states, in our DFT code (48 atoms): 21 s on one H200.", "DD-RSH-CAM relaxation, with a search for lower states, in our DFT code (48 atoms): 13 s on one H100.", "DD-RSH-CAM band edges of the host in our DFT code, 2 runs (4 atoms): 5 to 10 s each on 16 vCPUs (AMD EPYC).", "DD-RSH-CAM relaxation of the host's own cell in our DFT code (4 atoms): 11 s on 8 vCPUs (AMD EPYC).", "DD-RSH-CAM relaxation, with a search for lower states, in our DFT code, 9 runs (48 atoms): 251 to 1,944 s each on 8 vCPUs (AMD EPYC, Intel Xeon).", "HSE06 single point, with a search for lower states, in our DFT code (48 atoms): 172 s on 8 vCPUs (AMD EPYC).", "DD-RSH-CAM single point, with a search for lower states, in our DFT code (48 atoms): 179 s on 8 vCPUs (AMD EPYC).", "HSE06 single point of a reference in our DFT code, 2 runs (1 atoms): 9 to 16 s each on 8 vCPUs (AMD EPYC).", "r²SCAN single point, with a search for lower states, in our DFT code, 6 runs (48 atoms): 45 to 124 s each on 8 vCPUs (AMD EPYC, Intel Xeon).", "r²SCAN single point of a reference in our DFT code, 2 runs (1 atoms): 3 to 5 s each on 8 vCPUs (AMD EPYC).", "G₀W₀ of the host in our DFT code (4 atoms): 10 s on 16 vCPUs (AMD EPYC).", "G₀W₀ of a doped supercell in our DFT code, 2 runs (48 atoms): 88 to 228 s each on 16 vCPUs (AMD EPYC, Intel Xeon)."]}